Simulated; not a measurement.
{"title": "The residual resistivity of Mo3Si (A15) with O between the sites, 3.1 for each 100 of all its sites", "composition, at.%": {"Si": 24.2, "Mo": 72.7, "O": 3.0}, "the perfect crystal": "Mo3Si (A15), Pm-3n (223)", "series": ["The residual resistivity of Mo3Si (A15) with O between the sites", "The residual resistivity of Mo3Si (A15) with defects, about 3 for each 100 of all the crystal's sites", "The residual resistivity of conductors with O between the sites, about 3 for each 100 of all the crystal's sites"], "method": "The Kubo–Greenwood formula, summed by our own script on the levels and velocities of plane-wave PAW DFT in VASP 6.6.1, in r²SCAN, PBEsol and LDA, all on structures that PBEsol relaxed at 520 eV on 2×2×2 k-points. Each method has one self-consistent run on each cell, on 8 other inequivalent k-points, at 400 eV, with a Gaussian smearing of 0.1 eV and the PBE PAW datasets O, Si and Mo. The runs have no spin, and no moments were tried. A periodic cell conducts perfectly by itself, so each one's conductivity, as a mean over directions, was summed with an added scattering rate η of 0.1 to 0.5 eV (a Lorentzian's half width), and fitted to 1/(ρ + aη) + cη. The result is the cells' mean ρ, and the extrapolation is our own. The atoms are at rest, so it leaves out phonons, as well as grain boundaries, surfaces, spin–orbit coupling and localisation beyond the cell.", "structures found by": "Three supercells of different shapes each had 48 Si and 144 Mo sites. In each, 6 O atoms were put at random, but at least 2.45 Å apart, on images of one place. That place is the lowest that the learned potential PET-MAD found for a lone one, by relaxing it from 6 holes and points between neighbours. Each cell was shaken and relaxed on PET-MAD, and PBEsol then relaxed its atoms and its cell. The disorder is frozen in, and wasn't annealed. We didn't calculate whether the crystal would hold so much, or would hold it in this form, so a real film may instead have other defects, clusters or a second phase.", "our tests": "We compared about 680 of our results with about 3 defects for each 100 sites, in PBEsol, with the dilute limit by another method and program, which they needn't match exactly. In hosts with ample carriers, about 530 defects with no spin gave a median of 0.99 times that limit, with four fifths between 0.78 and 1.22 times, and all between 0.3 and 2.5. Another 70 weak scatterers, whose limit is under 5 µΩ·cm, gave 0.8 to 2.3 times, and 34 that were run with spin 0.2 to 1.9. In semimetals and other hosts with few carriers, 46 gave 0.1 to 3.3 times. That leaves out the cases that we call unresolved and ten whose guests lay in another place, and no larger amount was compared. The functionals share these errors, so their spread is no bound on them.", "lab check": "This method narrowly passed its lab check on crystals. r²SCAN (or PBEsol, for three with moments) was off by a factor of 1.32 on average, where our limit for passing is 1.35, against the measured residual resistivities of 21 crystals with 2 to 26% of vacancies or solutes. It gave 0.6 to 1.3 times the measured value, but 3.5 times for one nitride whose perfect crystal is unstable. It put in the right order all ten pairs that differ only in amount, and whose measured values differ by over 20%. None had interstitials or exchanged atoms, and none was of NiAl, TiN, Ru, Mo, Rh or Ir.", "results": {"r²SCAN": {"the same from each cell alone, µΩ·cm": [39.7, 41.2, 45.3], "the same from η of 0.2 to 0.6 eV, µΩ·cm": 44.9, "the same for the perfect crystal, which should give zero, µΩ·cm": 2.9, "states at the Fermi level, per eV and atom": 0.45, "the perfect crystal's states there": 0.41}, "PBEsol": {"the same from each cell alone, µΩ·cm": [41.2, 42.8, 47.0], "the same from η of 0.2 to 0.6 eV, µΩ·cm": 46.5, "the same for the perfect crystal, which should give zero, µΩ·cm": 3.2, "states at the Fermi level, per eV and atom": 0.48, "the perfect crystal's states there": 0.43}, "LDA": {"the same from each cell alone, µΩ·cm": [40.8, 42.7, 46.9], "the same from η of 0.2 to 0.6 eV, µΩ·cm": 46.3, "the same for the perfect crystal, which should give zero, µΩ·cm": 3.2, "states at the Fermi level, per eV and atom": 0.48, "the perfect crystal's states there": 0.43}}, "the methods' range, as % of their mean": 4, "the resistivity over the number of defects for each 100 of all the sites, µΩ·cm": {"r²SCAN": 13, "PBEsol": 14, "LDA": 14}, "the relaxed cells, in PBEsol": {"density, g/cm³": 9.07, "the perfect crystal's density, g/cm³": 9.2, "swelling over the perfect crystal with as many sites, % by volume (unsure by 0.5 points or more)": 2.1, "a guest's mean number of host atoms within 1.25 times its distance from the second nearest": {"Si": 1.0, "Mo": 3.4}, "the largest principal strain of any cell against the perfect crystal, at equal volumes, % (unsure by up to 2 points)": 0.5, "rms move of the atoms from their sites, Å": 0.1, "shortest and typical distance from an atom of the first element to the nearest of the second, Å": {"O–O": [2.39, 4.11], "O–Si": [1.67, 1.68], "O–Mo": [2.0, 2.03], "Si–Si": [3.7, 4.15], "Si–Mo": [2.44, 2.67], "Mo–Mo": [2.3, 2.43]}}, "the first cell": {"vectors, Å": [[0.027, -9.82, -9.792], [0.009, -9.77, 9.742], [-14.61, 0.027, 0.014]], "atoms, Å": [["O", -4.52, -9.1, -1.04], ["O", -1.17, -6.69, 2.17], ["O", -8.46, -7.88, 7.35], ["O", -5.26, -10.49, -3.9], ["O", -11.15, -8.04, -2.06], ["O", -13.4, -6.64, 2.21], ["Si", -7.29, -12.23, 2.42], ["Si", -9.71, -14.67, -0.01], ["Si", -7.33, -7.27, -2.44], ["Si", -9.7, -9.8, -4.9], ["Si", -7.3, -7.29, 2.48], ["Si", -9.7, -9.81, 0.01], ["Si", -6.93, -16.96, -2.47], ["Si", -9.74, -9.79, 4.86], ["Si", -7.3, -2.45, -2.43], ["Si", -9.74, -4.89, -4.85], ["Si", -7.26, -12.23, -7.33], ["Si", -9.73, -4.82, 0.03], ["Si", -7.3, -12.24, -2.42], ["Si", -9.69, -14.68, -4.89], ["Si", -7.29, -7.34, -7.33], ["Si", -9.71, -9.8, -9.75], ["Si", -2.42, -12.27, 2.42], ["Si", -4.84, -14.7, -0.04], ["Si", -2.46, -7.34, -2.5], ["Si", -4.73, -9.58, -5.22], ["Si", -2.65, -7.5, 2.46], ["Si", -4.98, -10.01, 0.3], ["Si", -2.39, -7.35, 7.31], ["Si", -4.84, -9.79, 4.89], ["Si", -2.42, -12.21, 7.29], ["Si", -4.86, -14.65, 4.87], ["Si", -2.4, -12.19, -7.4], ["Si", -4.85, -4.8, 0.01], ["Si", -2.38, -12.31, -2.49], ["Si", -4.84, -4.93, 4.87], ["Si", -2.42, -17.12, 2.39], ["Si", -4.85, -9.76, 9.72], ["Si", -12.16, -12.25, 2.42], ["Si", -14.58, -14.67, -0.01], ["Si", -12.46, -7.1, -2.58], ["Si", -14.59, -9.77, -4.93], ["Si", -11.95, -7.51, 2.43], ["Si", 0.0, -9.96, -0.13], ["Si", -12.16, -7.32, 7.33], ["Si", -14.59, -9.77, 4.83], ["Si", -12.15, -12.18, 7.3], ["Si", 0.01, -14.68, 4.84], ["Si", -12.11, -12.15, -7.35], ["Si", -0.01, -4.85, -0.06], ["Si", -12.15, -12.3, -2.46], ["Si", -14.57, -14.66, -4.87], ["Si", -12.14, -17.1, 2.42], ["Si", -14.56, -19.55, -0.05], ["Mo", -9.72, -12.25, 1.21], ["Mo", -9.72, -12.24, 3.65], ["Mo", -7.31, -10.98, 0.01], ["Mo", -7.28, -13.46, -0.01], ["Mo", -6.07, -14.68, 2.42], ["Mo", -8.5, -14.68, 2.43], ["Mo", -9.73, -7.35, -3.66], ["Mo", -9.57, -7.2, -1.1], ["Mo", -7.3, -6.09, -4.88], ["Mo", -7.33, -8.53, -4.89], ["Mo", -6.18, -9.61, -2.3], ["Mo", -8.52, -9.78, -2.41], ["Mo", -9.68, -7.29, 1.24], ["Mo", -9.72, -7.3, 3.67], ["Mo", -7.26, -6.03, 0.04], ["Mo", -7.34, -8.47, 0.1], ["Mo", -6.11, -9.77, 2.52], ["Mo", -8.52, -9.78, 2.46], ["Mo", -9.85, -7.3, 6.01], ["Mo", -9.82, -17.09, -1.11], ["Mo", -7.29, -6.09, 4.89], ["Mo", -7.27, -8.57, 4.85], ["Mo", -6.06, -9.8, 7.31], ["Mo", -8.49, -9.89, 7.31], ["Mo", -9.73, -12.21, 6.08], ["Mo", -9.73, -2.42, -1.21], ["Mo", -7.29, -11.0, 4.87], ["Mo", -7.3, -13.43, 4.86], ["Mo", -6.1, -4.83, -2.45], ["Mo", -8.52, -4.85, -2.42], ["Mo", -9.72, -2.4, 1.23], ["Mo", -9.69, -12.23, -6.12], ["Mo", -7.3, -1.2, 0.02], ["Mo", -7.3, -3.62, 0.02], ["Mo", -6.07, -4.86, 2.45], ["Mo", -8.51, -4.85, 2.46], ["Mo", -9.68, -12.27, -3.7], ["Mo", -9.72, -12.25, -1.24], ["Mo", -7.27, -11.01, -4.87], ["Mo", -7.25, -13.46, -4.9], ["Mo", -6.02, -14.65, -2.47], ["Mo", -8.49, -14.65, -2.46], ["Mo", -9.73, -17.11, 1.24], ["Mo", -9.72, -7.33, -6.06], ["Mo", -7.28, -15.9, -0.01], ["Mo", -7.25, -18.37, 0.02], ["Mo", -6.07, -9.78, -7.37], ["Mo", -8.49, -9.78, -7.32], ["Mo", -4.86, -12.32, 1.21], ["Mo", -4.86, -12.24, 3.65], ["Mo", -2.42, -11.09, -0.04], ["Mo", -2.41, -13.5, -0.03], ["Mo", -1.2, -14.69, 2.41], ["Mo", -3.63, -14.68, 2.41], ["Mo", -4.86, -7.28, -3.67], ["Mo", -4.95, -7.13, -1.19], ["Mo", -2.44, -6.12, -4.91], ["Mo", -2.41, -8.59, -4.93], ["Mo", -1.21, -9.84, -2.54], ["Mo", -3.56, -9.96, -2.63], ["Mo", -4.89, -7.26, 1.24], ["Mo", -4.89, -7.33, 3.68], ["Mo", -2.45, -6.11, -0.08], ["Mo", -2.44, -8.62, -0.09], ["Mo", -1.21, -9.89, 2.38], ["Mo", -3.64, -9.84, 2.45], ["Mo", -4.79, -7.34, 6.09], ["Mo", -4.76, -17.15, -1.22], ["Mo", -2.41, -6.11, 4.9], ["Mo", -2.41, -8.57, 4.85], ["Mo", -1.19, -9.77, 7.29], ["Mo", -3.63, -9.77, 7.3], ["Mo", -4.86, -12.21, 6.08], ["Mo", -4.86, -2.42, -1.23], ["Mo", -2.41, -11.02, 4.86], ["Mo", -2.42, -13.45, 4.85], ["Mo", -1.24, -4.88, -2.47], ["Mo", -3.66, -4.87, -2.45], ["Mo", -4.86, -2.41, 1.21], ["Mo", -4.8, -12.3, -6.17], ["Mo", -2.42, -1.21, -0.03], ["Mo", -2.42, -3.66, -0.03], ["Mo", -1.24, -4.68, 2.45], ["Mo", -3.64, -4.83, 2.44], ["Mo", -4.75, -12.44, -3.73], ["Mo", -4.85, -12.29, -1.26], ["Mo", -2.36, -11.07, -5.0], ["Mo", -2.38, -13.49, -4.92], ["Mo", -1.16, -14.73, -2.47], ["Mo", -3.57, -14.75, -2.46], ["Mo", -4.84, -17.12, 1.18], ["Mo", -4.87, -7.28, -6.13], ["Mo", -2.38, -15.93, -0.03], ["Mo", -2.38, -18.36, -0.06], ["Mo", -1.17, -9.78, -7.38], ["Mo", -3.6, -9.8, -7.44], ["Mo", -14.59, -12.26, 1.2], ["Mo", 0.01, -12.27, 3.64], ["Mo", -12.14, -11.02, -0.03], ["Mo", -12.14, -13.46, -0.02], ["Mo", -10.93, -14.67, 2.43], ["Mo", -13.37, -14.67, 2.42], ["Mo", -0.06, -7.37, -3.75], ["Mo", -0.03, -7.36, -1.29], ["Mo", -12.16, -6.11, -4.9], ["Mo", -12.18, -8.58, -4.94], ["Mo", -10.98, -9.99, -2.54], ["Mo", -13.39, -9.86, -2.52], ["Mo", -14.56, -7.75, 0.98], ["Mo", 0.01, -7.37, 3.75], ["Mo", -12.17, -6.03, -0.02], ["Mo", -12.1, -8.57, -0.09], ["Mo", -10.93, -9.83, 2.42], ["Mo", -13.37, -9.87, 2.39], ["Mo", -14.59, -7.33, 6.13], ["Mo", -14.56, -17.12, -1.21], ["Mo", -12.18, -6.05, 4.91], ["Mo", -12.17, -8.53, 4.85], ["Mo", -10.96, -9.78, 7.32], ["Mo", -13.38, -9.75, 7.31], ["Mo", 0.01, -12.21, 6.06], ["Mo", -14.6, -2.4, -1.22], ["Mo", -12.17, -10.99, 4.86], ["Mo", -12.16, -13.43, 4.86], ["Mo", -10.96, -4.85, -2.43], ["Mo", -13.42, -4.79, -2.44], ["Mo", -14.6, -2.36, 1.22], ["Mo", -14.56, -12.19, -6.12], ["Mo", -12.17, -1.18, 0.01], ["Mo", -12.17, -3.62, 0.01], ["Mo", -10.93, -4.81, 2.47], ["Mo", -13.34, -4.63, 2.47], ["Mo", -14.57, -12.24, -3.69], ["Mo", -14.58, -12.27, -1.26], ["Mo", -12.13, -11.02, -4.91], ["Mo", -12.13, -13.45, -4.91], ["Mo", -10.92, -14.69, -2.46], ["Mo", -13.35, -14.7, -2.46], ["Mo", -14.58, -17.1, 1.19], ["Mo", 0.01, -7.35, -6.14], ["Mo", -12.18, -15.88, 0.0], ["Mo", -12.14, -18.33, -0.02], ["Mo", -10.92, -9.77, -7.33], ["Mo", -13.36, -9.76, -7.34]]}, "run_times": ["relaxations with the learned potential PET-MAD, and not DFT, 5 runs (57 to 198 atoms): 28 to 1,263 s each on 4 vCPUs (AMD EPYC, Intel Xeon).", "PBEsol relaxation, in VASP, 11 runs (192 to 198 atoms): 935 to 8,883 s each on 32 vCPUs (AMD EPYC, Intel Xeon).", "r²SCAN single point with optical matrix elements, in VASP, 6 runs (192 to 198 atoms): 1,531 to 3,871 s each on 32 vCPUs (AMD EPYC, Intel Xeon).", "PBEsol single point with optical matrix elements, in VASP, 6 runs (192 to 198 atoms): 1,075 to 1,656 s each on 32 vCPUs (AMD EPYC).", "LDA single point with optical matrix elements, in VASP, 6 runs (192 to 198 atoms): 1,205 to 2,552 s each on 32 vCPUs (AMD EPYC, Intel Xeon)."]}